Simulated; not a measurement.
{"formula": "Ca2MnPuO6", "space_group": "R-3", "property": "magnetic ground state among collinear orders", "method": {"name": "r²SCAN+U (U = 1.7 eV on Mn and 1 eV on Pu)", "program": "dft", "known_error": "On oxides and halides with a U in our tests, it told rightly whether a magnet has a net moment or is an antiferromagnet in 158 of 184, missed measured ordered moments by 0.3 μB on average, and gave an order to 10 of 11 that really have none."}, "notes": ["The moments are spins alone, and a site's is that within a sphere whose radius is about 0.4 of its atom's shortest bond.", "The values with spin–orbit coupling rest on a further run, with no atom moved and the spins started along c. All the others leave it out. A small change in an actinide's spin doesn't show that the coupling matters little.", "The moments on plutonium are the spins alone, without the orbital moment, which opposes the spin and is usually as large or larger. The real moments on plutonium, and their order, may be quite different, or they may vanish.", "In our tests on oxides, the gap in r²SCAN with a U missed measured ones by 0.5 eV on average, and was about as often too wide as too narrow.", "With spin–orbit coupling a gap in r²SCAN+U is usually too narrow, so it needn't be nearer the real one than the gap without."], "caution": "Some of these results are doubtful; see the notes after them.", "values": {"magnetic_order": "ferromagnetic", "kind_of_order_is_decided_in_this_method": true, "net_moment_μB_per_formula_unit": 7.0, "magnetisation_T": 0.65, "site_moments_μB": {"Mn": 2.79, "Pu": 3.48, "O": -0.04}, "with_spin_orbit": {"sizes_of_spin_moments_μB": {"Mn": 2.8, "Pu": 3.29}, "net_spin_moment_μB_per_formula_unit": 6.83}, "without_it_on_the_same_k_points": {"sizes_of_spin_moments_μB": {"Mn": 2.79, "Pu": 3.48}, "net_spin_moment_μB_per_formula_unit": 7.0}, "list_of_orders": [{"order": "parallel spins", "energy_meV_per_magnetic_atom": 0}, {"order": "spins opposed in 1/6 of the Mn–Pu pairs at 3.98 Å and 1/3 of the Mn–Mn pairs at 5.57 Å", "energy_meV_per_magnetic_atom": 7.8}, {"order": "spins opposed in 1/3 of the Mn–Pu pairs at 3.98 Å and 2/3 of the Mn–Mn pairs at 5.57 Å", "energy_meV_per_magnetic_atom": 12.5}, {"order": "Mn opposed to Pu (spins opposed in all of the Mn–Pu pairs at 3.98 Å and none of the Mn–Mn pairs at 5.57 Å)", "energy_meV_per_magnetic_atom": 58}]}, "structure": {"cell": {"a": 5.69, "c": 13.5}, "sites": [["Ca", "6c", 0, 0, 0.2329], ["Mn", "3a", 0, 0, 0], ["Pu", "3b", 0, 0, 0.5], ["O", "18f", 0.033, 0.4239, 0.7491]], "relaxed_in": "r²SCAN+U (U = 1.7 eV on Mn and 1 eV on Pu)", "starting_structure": "a calculated one from the Alexandria database"}, "ground_state": {"method": "r²SCAN+U", "program": "dft", "energy_above_hull_meV_per_atom": 102}, "notes_on_the_results": {"notes": ["By their coarse meshes of k-points, the list's energies can be several meV off.", "The pairs that O bridges at over 140° are Mn–O–Pu at 3.98 Å (150°).", "This is the lowest state found from seven collinear starts. The list's distances and energies, per Mn or Pu atom, are from rougher runs with fewer k-points, on the structure relaxed from parallel spins. With the two compared states relaxed and with the full k-points, the best other state of short period (spins opposed in 1/3 of the Mn–Pu pairs at 3.98 Å and 2/3 of Mn–Mn at 5.57 Å) lies 10.0 meV per Mn or Pu atom higher. An order that turns over less often, as with two layers up and two down, or unevenly, as with one spin in four, lies closer to parallel spins, at +7.2 meV per Mn or Pu atom with the full k-points, but isn't counted as the best other state. The list leaves out further states, from +27 up.", "The electrons with a U may settle in several states, and this is the lowest that a search found in this cell. A run that starts from free atoms' orbitals, with high parallel spins, ends instead in a metal. That lies 9 meV per atom above the lowest state that a search of the orbitals finds, with both on a starting guess that a learned potential had relaxed and DFT hadn't."]}}